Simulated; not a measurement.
{"formula": "MnWO4", "space_group": "P2/c", "property": "the electronic and static permittivities, Born charges and optical vibrations at Γ", "method": {"name": "the dielectric response, starting from the crystal as relaxed in r²SCAN0", "program": "our DFT code", "run_in": "r²SCAN, with HSE06's ε∞", "as_run": ["A magnet's response isn't set up here in r²SCAN0, so the crystal was relaxed again in r²SCAN. Its cell is then 0.2% smaller, and its gap on the k-mesh is 1.90 eV."], "in_general": "Perturbation theory gives the electronic permittivity and, except in most magnets, the Born charges. Where it can't take the ground state's functional, another stands in. Harmonic vibrations give the ions' part. Against measurements, r²SCAN's electronic permittivity was typically 5% off (HSE06's 2%), at worst 31% high or 66% low, and the top frequency 3%. Across 120 crystals, r²SCAN's static permittivity was typically 4% off below 20, and 21% above. Our DFT code gives the electrons' response and force constants. A repeat uses VASP. Our own scripts take slopes where runs give only forces or Berry phases, impose symmetry and sum rules, find the modes, and apply Gonze and Lee's formulas.", "caveats": ["Our DFT code calculated the vibrations at Γ and the Born charges in r²SCAN, from the forces and the Berry phases with atoms moved, for the relaxed crystal, in its magnetic order. Perturbation theory here doesn't take that functional with spin, so the electronic permittivity is HSE06's, on the same structure. In our tests HSE06's electronic permittivity was 5% below the measured one in MnO, and 7 to 25% below PBEsol+U's in four oxides."]}, "notes": ["Our DFT code calculated the vibrations at Γ and the Born charges in r²SCAN, from the forces and the Berry phases with atoms moved, for the relaxed crystal, in its magnetic order. Perturbation theory here doesn't take that functional with spin, so the electronic permittivity is HSE06's, on the same structure. In our tests HSE06's electronic permittivity was 5% below the measured one in MnO, and 7 to 25% below PBEsol+U's in four oxides."], "structure": {"cell": {"a": 4.808, "b": 5.743, "c": 4.962, "beta": 91.06}, "sites": [["Mn", "2e", 0, 0.1843, 0.25], ["W", "2f", 0.5, 0.6808, 0.25], ["O", "4g", 0.2501, 0.1269, 0.6059], ["O", "4g", 0.2906, 0.3977, 0.0563]], "relaxed_in": "r²SCAN0", "starting_structure": "a measured one from the Crystallography Open Database"}, "values": {"electronic_permittivity": "4.9 (in HSE06, on the structure from r²SCAN)", "static_permittivity": 15.5, "refractive_index": "2.213 (in HSE06, on the structure from r²SCAN)", "birefringence": "0.157 (in HSE06, on the structure from r²SCAN)", "lowest_optical_vibration_at_Γ_in_cm⁻¹": "91 (in r²SCAN)", "highest_vibration_at_Γ_without_the_longitudinal_shift_in_cm⁻¹": "842 (in r²SCAN)", "highest_vibration_at_Γ_with_the_longitudinal_shift_in_cm⁻¹": 879}, "notes_on_the_results": {"notes": ["A magnet's response isn't set up here in r²SCAN0, so the crystal was relaxed again in r²SCAN. Its cell is then 0.2% smaller, and its gap on the k-mesh is 1.90 eV.", "Electronic permittivity ε∞, with the ions held: 4.57 along b, and from 4.86 to 5.26 in the plane of a and c, with a mean of 4.90. Well below the gap and above the vibrations, the mean gives a refractive index of 2.213, and the birefringence is 0.157.", "Born charges in e, as means over directions: Mn +2.75 (principal values +2.51, +2.55 and +3.19), W +6.30 (principal values +5.50, +5.84 and +7.57), O1 −2.10 (principal values −3.92, −1.40 and −0.97), O2 −2.43 (principal values −3.91, −2.36 and −1.00).", "Static permittivity, with the ions free and the cell held: 12.6 along b, and from 14.4 to 19.4 in the plane of a and c, with a mean of 15.5. Of the 10.6 that the ions add to the mean, 2.04 comes from the vibration at 270 cm⁻¹ (kinetic energy 81% O and 12% W), 1.49 from that at 244 cm⁻¹ (83% O and 14% W) and 1.26 from that at 542 cm⁻¹ (90% O and 10% W). The lowest vibration that adds 0.1 or more is at 156 cm⁻¹ (47% O and 44% Mn), and adds 0.69. The polar vibrations' mean frequency, weighted by what each adds and taken over inverse squares, is 253 cm⁻¹.", "Optical vibrations at Γ, without the longitudinal shift, run from 91 to 842 cm⁻¹, and number 33. The lowest one's kinetic energy is 82% W and 10% Mn, and the highest one's 96% O. With the field that a long polar wave brings, the highest frequency in any direction is 879 cm⁻¹, and that vibration's kinetic energy is 88% O and 11% W.", "For comparison, the crystal was relaxed again and calculated wholly in PBEsol, with a U of 3.9 eV on Mn and 6.2 eV on W. Its volume there is 1.9% larger. That gives a mean electronic permittivity of 5.24 and a static one of 16.2, with the lowest vibration at 91 cm⁻¹."]}, "run_times": {"this_calculation": ["Our DFT code, r²SCAN single point (24 atoms, 36 k-points, spin-polarised): 25 s on 4 vCPUs (Intel Xeon).", "Our DFT code, r²SCAN single point (24 atoms, 144 k-points, spin-polarised): 13 s on 16 vCPUs (AMD EPYC).", "Our DFT code, r²SCAN relaxation (24 atoms, 36 k-points, spin-polarised, 9 steps): 38 s on 16 vCPUs (AMD EPYC).", "Our DFT code, r²SCAN single point with band energies, 4 runs (24 atoms, 144 k-points, spin-polarised): from 24 s (bands at 10 k-points) to 42 s (bands at 94 k-points) on 16 vCPUs (Intel Xeon), summing to 2.1 min.", "Our DFT code, r²SCAN finite-difference Γ-point phonons with their ground state (24 atoms, 75 k-points, spin-polarised): 21 min on 16 vCPUs (Intel Xeon).", "Our DFT code, r²SCAN single point with Berry-phase polarisation, 19 runs (24 atoms, 90 k-points, spin-polarised): 87 s to 4.0 min each on 16 vCPUs, summing to 47 min.", "Our DFT code, HSE06 single point (24 atoms, 18 k-points, spin-polarised): 2.8 min on 16 vCPUs (AMD EPYC).", "Our DFT code, HSE06 DFPT permittivity and Born charges with their ground state (24 atoms, 18 k-points, spin-polarised): 9.6 min on 32 vCPUs (AMD EPYC).", "Our DFT code, PBEsol+U single point (24 atoms, 36 k-points, spin-polarised): 13 s on 4 vCPUs (AMD EPYC).", "Our DFT code, PBEsol+U single point (24 atoms, 144 k-points, spin-polarised): 11 s on 16 vCPUs (AMD EPYC).", "Our DFT code, PBEsol+U relaxation (24 atoms, 36 k-points, spin-polarised, 9 steps): 21 s on 16 vCPUs (AMD EPYC).", "Our DFT code, PBEsol+U single point with band energies, 3 runs (24 atoms, 144 k-points, spin-polarised): from 15 s (bands at 20 k-points) to 23 s (bands at 35 k-points) on 16 vCPUs (AMD EPYC), summing to 59 s.", "Our DFT code, PBEsol+U DFPT Γ-point phonons, permittivity and Born charges with their ground state (24 atoms, 75 k-points, 144-point k-mesh for the field's response in a reduced basis, spin-polarised): 20 min on 16 vCPUs (AMD EPYC).", "Together these used 31 vCPU-hours."]}}